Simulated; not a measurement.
{"series": "Permittivity and gap: perovskite SrTiO₃ with n times 1 Ge for Ti, with its cations in a quasi-random order, stress-free", "what_changes": "the share", "about": "These values are gathered from the members' own records, and the series may have further members that aren't given here. A pair of members is compared in the methods that have both. The methods disagree on it if two put it in opposite orders, each by more than any stated margin, and it's otherwise too close to tell if one is within that margin. Signs are counted likewise. A percentage is null where the mean size is within the margin. Agreement between methods doesn't show that they're right.", "quantities": [{"quantity": "1000 over the mean static permittivity", "methods_and_checks": [{"for": ["n = 0"], "about": "DFT in VASP at 0 K, in small ordered cells, from structures that the learned potential PET-MAD proposed. Each functional has its own relaxations. A ferroelectric cell's permittivity is that of one frozen domain. So a dopant or strain that makes it more polar can lower it here, and yet raise it at room temperature, by bringing the Curie point nearer. No such permittivity has a check against measurements. Of the checks against measurements that bear on such cells, r²SCAN+rVV10 passed 2 and missed 2, as the members' records say. Undoped SrTiO₃ is slightly ferroelectric here in r²SCAN+rVV10 and PBEsol, but not in the LDA, so a change that undoes this can raise its permittivity. The real crystal isn't polar even when cold, because of its ions' quantum motion, which is left out here."}, {"for": ["n = 1 in 8 formula units, Sr₈Ti₇GeO₂₄", "n = 1 in 4 formula units, Sr₄Ti₃GeO₁₂"], "about": "DFT in VASP at 0 K, in small ordered cells, from structures that the learned potential PET-MAD proposed. Each functional has its own relaxations. A ferroelectric cell's permittivity is that of one frozen domain. So a dopant or strain that makes it more polar can lower it here, and yet raise it at room temperature, by bringing the Curie point nearer. No such permittivity has a check against measurements. Of the checks against measurements that bear on such cells, r²SCAN+rVV10 passed 2 and missed 3, as the members' records say. It missed the check of changes with doping and alloying. A doped cell is one arrangement in one shape of cell, either of which can decide the sign of a change. Undoped SrTiO₃ is slightly ferroelectric here in r²SCAN+rVV10 and PBEsol, but not in the LDA, so a change that undoes this can raise its permittivity. The real crystal isn't polar even when cold, because of its ions' quantum motion, which is left out here."}], "members": [{"member": "n = 0", "note": "By formal charges, its ions' shifts give a polarisation in µC/cm² of 8.6 in r²SCAN+rVV10, 13.5 in PBEsol and 0 in the LDA. Its own record lists a doubt.", "r²SCAN+rVV10": 1.5, "PBEsol": 3.1, "LDA": 1.5}, {"member": "n = 1 in 8 formula units, Sr₈Ti₇GeO₂₄", "note": "By formal charges, its ions' shifts give a polarisation in µC/cm² of 0 in r²SCAN+rVV10, 2.7 in PBEsol and 0 in the LDA. Its own record lists a doubt.", "r²SCAN+rVV10": 2.0, "PBEsol": 0.8, "LDA": 4.0}, {"member": "n = 1 in 4 formula units, Sr₄Ti₃GeO₁₂", "r²SCAN+rVV10": 7.0, "PBEsol": 4.7, "LDA": 9.4}], "agreement": {"margin": 0.3, "all methods": {"on_each_member's_sign": {"agree": 3, "disagree": 0}, "on_each_pair's_order": {"agree": 2, "disagree": 1}}, "PBEsol against r²SCAN+rVV10": {"on_each_member's_sign": {"agree": 3, "disagree": 0}, "on_each_pair's_order": {"agree": 2, "disagree": 1}, "mean_difference": -0.633, "mean_absolute_difference_as_percent_of_the_mean_size": 48.6, "mean_absolute_difference_in_changes_between_members_as_percent_of_their_mean_size": 70.9}, "LDA against r²SCAN+rVV10": {"on_each_member's_sign": {"agree": 3, "disagree": 0}, "on_each_pair's_order": {"agree": 3, "disagree": 0}, "mean_difference": 1.47, "mean_absolute_difference_as_percent_of_the_mean_size": 41.9, "mean_absolute_difference_in_changes_between_members_as_percent_of_their_mean_size": 43.6}}}, {"quantity": "the permittivity between fields of ±1 MV/cm along the most polarisable axis", "methods_and_checks": [{"for": ["n = 0"], "about": "DFT in VASP at 0 K, in small ordered cells, from structures that the learned potential PET-MAD proposed. Each functional has its own relaxations. Of the checks against measurements that bear on such cells, r²SCAN+rVV10 passed none and missed 1, as the members' records say."}, {"for": ["n = 1 in 8 formula units, Sr₈Ti₇GeO₂₄", "n = 1 in 4 formula units, Sr₄Ti₃GeO₁₂"], "about": "DFT in VASP at 0 K, in small ordered cells, from structures that the learned potential PET-MAD proposed. Each functional has its own relaxations. Of the checks against measurements that bear on such cells, r²SCAN+rVV10 passed none and missed 1, as the members' records say. A doped cell is one arrangement in one shape of cell, either of which can decide the sign of a change."}], "members": [{"member": "n = 0", "note": "The field switches it in r²SCAN+rVV10 and PBEsol. Its own record lists a doubt.", "r²SCAN+rVV10": 239.0, "PBEsol": 267.0, "LDA": 195.0}, {"member": "n = 1 in 8 formula units, Sr₈Ti₇GeO₂₄", "note": "The field switches it in PBEsol. Its own record lists a doubt.", "r²SCAN+rVV10": 172.0, "PBEsol": 198.0, "LDA": 153.0}, {"member": "n = 1 in 4 formula units, Sr₄Ti₃GeO₁₂", "r²SCAN+rVV10": 111.0, "PBEsol": 129.0, "LDA": 97.9}], "agreement": {"margin": 5.8, "all methods": {"on_each_member's_sign": {"agree": 3, "disagree": 0}, "on_each_pair's_order": {"agree": 3, "disagree": 0}}, "PBEsol against r²SCAN+rVV10": {"on_each_member's_sign": {"agree": 3, "disagree": 0}, "on_each_pair's_order": {"agree": 3, "disagree": 0}, "mean_difference": 24.0, "mean_absolute_difference_as_percent_of_the_mean_size": 13.8, "mean_absolute_difference_in_changes_between_members_as_percent_of_their_mean_size": 7.8}, "LDA against r²SCAN+rVV10": {"on_each_member's_sign": {"agree": 3, "disagree": 0}, "on_each_pair's_order": {"agree": 3, "disagree": 0}, "mean_difference": -25.4, "mean_absolute_difference_as_percent_of_the_mean_size": 14.6, "mean_absolute_difference_in_changes_between_members_as_percent_of_their_mean_size": 24.1}}}, {"quantity": "the gap, in eV", "methods_and_checks": [{"for": ["n = 0"], "about": "DFT in VASP at 0 K, in small ordered cells, from structures that the learned potential PET-MAD proposed. Each functional has its own relaxations, but for the hybrids and any G₀W₀, which are on the r²SCAN+rVV10 structures. Of the checks against measurements that bear on such cells, HSE06 passed 1 and missed none, as the members' records say."}, {"for": ["n = 1 in 8 formula units, Sr₈Ti₇GeO₂₄", "n = 1 in 4 formula units, Sr₄Ti₃GeO₁₂"], "about": "DFT in VASP at 0 K, in small ordered cells, from structures that the learned potential PET-MAD proposed. Each functional has its own relaxations, but for the hybrids and any G₀W₀, which are on the r²SCAN+rVV10 structures. Of the checks against measurements that bear on such cells, HSE06 passed 1 and missed none, as the members' records say. A doped cell is one arrangement in one shape of cell, either of which can decide the sign of a change."}], "members": [{"member": "n = 0", "note": "Its own record lists a doubt.", "r²SCAN+rVV10": 2.38, "PBEsol": 2.12, "LDA": 1.98, "HSE06": 3.49, "dielectric-dependent hybrid": 3.42}, {"member": "n = 1 in 8 formula units, Sr₈Ti₇GeO₂₄", "note": "Its own record lists a doubt.", "r²SCAN+rVV10": 2.36, "PBEsol": 2.02, "LDA": 2.03, "HSE06": 3.49, "dielectric-dependent hybrid": 3.46}, {"member": "n = 1 in 4 formula units, Sr₄Ti₃GeO₁₂", "r²SCAN+rVV10": 2.35, "PBEsol": 2.01, "LDA": 2.04, "HSE06": 3.49, "dielectric-dependent hybrid": 3.54}], "agreement": {"margin": 0.02, "all methods": {"on_each_member's_sign": {"agree": 3, "disagree": 0}, "on_each_pair's_order": {"agree": 0, "disagree": 2, "too_close_to_tell": 1}}, "PBEsol against r²SCAN+rVV10": {"on_each_member's_sign": {"agree": 3, "disagree": 0}, "on_each_pair's_order": {"agree": 1, "disagree": 0, "too_close_to_tell": 2}, "mean_difference": -0.313, "mean_absolute_difference_as_percent_of_the_mean_size": 13.3, "mean_absolute_difference_in_changes_between_members_as_percent_of_their_mean_size": null}, "LDA against r²SCAN+rVV10": {"on_each_member's_sign": {"agree": 3, "disagree": 0}, "on_each_pair's_order": {"agree": 0, "disagree": 1, "too_close_to_tell": 2}, "mean_difference": -0.347, "mean_absolute_difference_as_percent_of_the_mean_size": 14.7, "mean_absolute_difference_in_changes_between_members_as_percent_of_their_mean_size": null}, "HSE06 against r²SCAN+rVV10": {"on_each_member's_sign": {"agree": 3, "disagree": 0}, "on_each_pair's_order": {"agree": 0, "disagree": 0, "too_close_to_tell": 3}, "mean_difference": 1.13, "mean_absolute_difference_as_percent_of_the_mean_size": 47.7, "mean_absolute_difference_in_changes_between_members_as_percent_of_their_mean_size": null}, "dielectric-dependent hybrid against r²SCAN+rVV10": {"on_each_member's_sign": {"agree": 3, "disagree": 0}, "on_each_pair's_order": {"agree": 0, "disagree": 1, "too_close_to_tell": 2}, "mean_difference": 1.11, "mean_absolute_difference_as_percent_of_the_mean_size": 47.0, "mean_absolute_difference_in_changes_between_members_as_percent_of_their_mean_size": null}}}]}